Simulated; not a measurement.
{"formula": "TeO2", "space_group": "C2/c", "property": "Bader charges", "method": {"name": "r²SCAN+rVV10, with Bader's analysis of the density", "program": "our DFT code", "known_error": "In our tests on over 100 crystals, our DFT code's and VASP's mean charges of an element differed by 0.01 e in the median, and by about 0.3 e at most, in perchlorates, where our DFT code's match a calculation with all the electrons."}, "notes": ["A Bader charge is not an oxidation state: in a salt it's usually smaller, and in an alloy it also counts how the atoms share the space.", "Our own script averages the atoms' charges, and gives any maximum of the density on a bond between two like atoms of a non-metal or metalloid to those atoms.", "The values leave out spin–orbit coupling.", "The remaining notes are on the crystal's structure and ground state.", "The gap in r²SCAN+rVV10 is typically 20 to 30% too narrow, by our tests."], "values": {"mean_charges_e": {"Te": 2.42, "O": -1.21}, "mean_basin_volumes_Å3": {"Te": 17.9, "O": 14.0}}, "structure": {"cell": {"a": 7.236, "b": 4.925, "c": 5.256, "beta": 101}, "sites": [["Te", "4e", 0, 0.1785, 0.25], ["O", "8f", 0.1559, 0.0791, 0.6155]], "relaxed_in": "r²SCAN+rVV10", "starting_structure": "a calculated one from the Alexandria database"}, "ground_state": {"method": "r²SCAN+rVV10", "program": "our DFT code", "energy_above_hull_meV_per_atom": 11, "magnetic_order": "none"}, "notes_on_the_results": {"notes": ["The remaining notes are on the crystal's structure and ground state.", "The crystal lies 11 meV per atom above another structure of this formula, a measured one (COD 1530871) in space group P4_32_12, whose strongest bonds, judged by their lengths, form a three-dimensional network."]}, "run_times": {"this_property": ["Our DFT code, r²SCAN+rVV10 single point with Bader charges (6 atoms, 400 k-points): 11 s on 4 vCPUs (AMD EPYC)."]}}